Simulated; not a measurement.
{"step": "Al(CH3)2Cl* → Al(CH3)Cl* + CH3*", "covered_by": "Me-amd*, 4 in the cell, or 2.2 a nm²", "abbreviations": {"Me-amd": "N,N'-dimethylacetamidinate, C4H9N2"}, "face": "θ-CuAl₂(001)", "about": "Part of a network of reactions for the thermal atomic layer deposition of CuAl2 on itself. The slab was cut from the crystal at rev-vdW-DF2's lattice (a = 6.044, c = 4.870 Å), and is 7.1 Å thick, with its lowest 55% of atoms held and Al outermost. In rev-vdW-DF2 it had the lowest surface energy of 29 endings of 9 low-index faces that aren't polar, each in its smallest cell, at chemical potentials midway between those of the film's equilibria with its two neighbouring solids. In rev-vdW-DF2's tests of this slab with Cl, CO and an adatom, a finer k-mesh than the energies' moved an energy of adsorption by up to 0.07 eV (5.8%), a wider cell (where the site was the same) by 0.02 eV (1.8%), and more held layers by 0.10 eV (8.0%), where the percentages are of those energies' mean size. The film is taken to be this form of the crystal, though it may grow in another, or be amorphous.", "method": "Plane-wave PAW DFT in our DFT code. rev-vdW-DF2 made the structures and vibrations, from starts that learned potentials proposed, and r²SCAN+rVV10, optB88-vdW and RPBE are single points on those structures. optB88-vdW is close kin to rev-vdW-DF2, so their agreement shows little. RPBE has no dispersion, so it binds large fragments too weakly, to the slab and to each other. A star marks what is adsorbed. Energies are electronic, with no zero-point energy unless they say so. PET-MAD ran with D3 dispersion. The slab is Al80Cu30, with its lowest 60 atoms held, in a cell of 1.83 nm² by 25 Å, with a dipole correction. Its k-mesh is 2×2 shifted for structures and 3×3 for energies, which are extrapolated from a Gaussian smearing of 0.2 eV. Each energy had a search for lower electronic states. rev-vdW-DF2's also tested for a magnet, and the other methods have spin only where it found one. In a bond or a structure the slab's atoms are marked (s) and the layer's (l), and z is from the slab's highest atom under the layer alone. Atoms count as bonded within 1.22 times the sum of their covalent radii plus 0.1 Å, and hollows of different stacking aren't told apart. Wavenumbers are with the slab held still, so by the reduced mass the stretch of a bond to one of its atoms is too low, by up to about half where that atom is much the lighter. The layer is held still too, so the stretch of a heavy atom's bond to one of its light atoms can be several times too low. The layer's copies are spectators, and whatever the equation names is added to them. Every structure has that same count, which stay whole on the slab but are arranged anew, and its energy is taken against the layer alone, as its own search arranged it, which needn't be the lowest way. What is added can squeeze the spectators into the rest of a small cell, which can cost more than on a wide face at this coverage. Only a metal atom that is added, bare or in a complex, may bond to spectators, and not if one of its ligands is their like. Any other bond to one counts as another species, and so as another step. Whether such a layer would form, or last at a process's temperature, isn't tested here. Each reactant and product is at its lowest found, in a cell of its own with the whole layer. But Al(CH3)2Cl* was sought by landing the free molecule, so a lower form may lie behind a barrier. A path may pass through such a form, and the values still count from the given one.", "the_layer_alone_in_rev-vdW-DF2": {"copies_by_their_bonds": {"N to 1 Al (×2)": 4}}, "search": "The learned potential PET-MAD began 18 scans and 40 guesses with the bonds half made, tried tops in 64 further arrangements of the spectators, and refined the lowest. DFT tried 3 of its lowest paths, and a lower one may exist. Moves between sites, of the spectators too, are taken to be faster than the step.", "known_errors": ["Against 15 barriers of small molecules on Ru, Rh, Ir and NiAl, derived from measurements (three are those of functionals that match molecular beams, one of them RPBE), the mean absolute error was 0.41 eV (46% of the mean size) in rev-vdW-DF2, 0.50 (55%) in r²SCAN+rVV10, 0.35 (39%) in optB88-vdW and 0.16 (18%) in RPBE. On average rev-vdW-DF2 put the 7 from the gas 0.56 eV (77%) too low, the 5 splittings on the surface 0.29 eV (31%) too low and the 3 recombinations 0.28 eV (22%) too high. In rev-vdW-DF2, 29 differences between them of over 0.2 eV (0.87 on average) were 58% off, and 86% had the right sign. So rev-vdW-DF2 missed our pass mark (0.2 eV and 25%, with differences under 50% off and 85% right in sign). RPBE met it. Trends between faces are barely tested. No measured case had a halogen, a precursor or a large ligand, or was on Mo or a silicide.", "In all 26 whole reactions that were checked against tabulated enthalpies (of metal halides, carbonyls and RuO₄), all four methods put the way from the gaseous precursor to the film too far uphill, by a mean 1.6 to 1.9 eV a molecule (47% to 57% of the mean size). Their spread doesn't show this error, and how it's shared among the steps is unknown.", "That check is of clean faces. Among spectators only two values were checked, water's binding among O on Ru and CO's barrier to burning among O on Rh (with 0.44 of a layer, against the measured 0.5), and the mean absolute error was 0.18 eV (20% of the mean size) in rev-vdW-DF2, 0.33 (37%) in r²SCAN+rVV10, 0.18 (21%) in optB88-vdW and 0.27 (30%) in RPBE. These are too few for a pass.", "A lower arrangement may exist. A fragment that is no step's reactant has seldom had such a start.", "Of 161 random states and tops on covered faces, a search twice as long from another seed found one lower by over 0.1 eV for 29 (18%), by 1.12 eV at most, and only a higher one for 25. It found one for 1 of the 2 that had none.", "In 14 random cases with no spin in the narrower cells, VASP's r²SCAN+rVV10 gave the saddles' heights over their two ends within 0.008 eV of this program's on average (1.0% of their mean size), and 0.04 eV at worst."], "outcome": "The top is a saddle that was converged on DFT's forces, with a negative curvature along its mode. DFT relaxations from its two sides gave the structures before and after it. Those could stop at 0.05 eV/Å, so either may be a shelf and no true minimum.", "top_above_the_reactants_eV": {"covered": {"r²SCAN+rVV10": 0.97, "optB88-vdW": 1.14, "RPBE": 1.28}, "clean": {"rev-vdW-DF2": 0.34, "r²SCAN+rVV10": 0.31, "optB88-vdW": 0.4, "RPBE": 0.44}}, "top_above_the_free_molecule_eV": {"covered": {"r²SCAN+rVV10": -0.72, "optB88-vdW": -0.54, "RPBE": 1.31, "signs": "differ, but only by RPBE's"}, "clean": {"rev-vdW-DF2": -0.98, "r²SCAN+rVV10": -1.14, "optB88-vdW": -0.99, "RPBE": -0.13}}, "rise_of_the_top_from_the_clean_face_eV": {"r²SCAN+rVV10": 0.41, "optB88-vdW": 0.45, "RPBE": 1.44, "signs": "agree"}, "entrance": "PET-MAD pressed the molecule through the layer onto the slab and lifted it off in several ways, and DFT relaxed only the highest point of the lowest one or two, with the height of its centre held and springs that keep its bonds from stretching far, which can raise it. A point whose layer then moved by over 0.8 Å is passed over, so the easiest way in may be lower. It lay 5.2 Å from the slab, and at 0.08 eV against the free molecule in rev-vdW-DF2. So no clear barrier over the gas was seen, but the potential may hide one further in. The layer moved by up to 0.5 Å in that relaxation, so a point further in may lie higher.", "rates": {"about": "By transition-state theory, at kT/h over the highest in free energy of the top and the two sides, with no tunnelling, diffusion or count of equivalent paths. Where two fragments meet, a constant is per site, and is to be multiplied by both coverages. The adsorbate's atoms vibrate harmonically on a rigid slab, with imaginary modes and those under 50 cm⁻¹ raised to that, which understates the entropy of what is loosely bound. They leave out the layer's own vibrations and the entropy of its arrangements. The products apart have no energy here, so no rise to them is counted.", "°C": [200, 300, 400], "forward": {"rev-vdW-DF2_zero_point_change_to_the_top_eV": -0.02, "rev-vdW-DF2_prefactor_over_the_top_at_300_°C_per_s": "3.0e+12", "log10_rate_constant_per_s": {"rev-vdW-DF2": [1.7, 3.6, 4.9], "r²SCAN+rVV10": [2.3, 4.1, 5.4], "optB88-vdW": [0.5, 2.6, 4.1], "RPBE": [-1.0, 1.4, 3.1], "range": [3.3, 2.7, 2.3], "range_without_RPBE": [1.8, 1.5, 1.3]}}, "from_the_gas": {"about": "Of an ideal gas that is trapped at every collision, and then either leaves or takes this step, on 15 sites a nm². It assumes a free way to where the path begins, which may be a ready hole in the layer, so the real chance may be orders of magnitude lower.", "collisions_per_site_and_s_at_10_Pa": [8400.0, 7600.0, 7000.0], "log10_chance_per_collision_if_the_way_in_is_free": {"rev-vdW-DF2": [-0.9, -1.7, -2.1], "r²SCAN+rVV10": [0.0, -0.2, -0.6], "optB88-vdW": [-0.6, -1.3, -1.8], "RPBE": [-20.1, -17.5, -15.7], "range": [20.1, 17.3, 15.1], "range_without_RPBE": [0.9, 1.5, 1.5]}}}, "in_rev-vdW-DF2": {"apart": {"Al(CH3)2Cl*": "Al to 2 Al; Cl to 1 Al", "CH3*": "C to 1 Al"}, "along_the_path": {"before": {"eV_against_the_top_on_the_structures_mesh": -0.17, "parting_Al1–C6_Å": 2.02, "bonded": "Al to 2 Al and 1 Cu; Cl to 1 Al"}, "top": {"eV_against_the_top_on_the_structures_mesh": 0.0, "parting_Al1–C6_Å": 2.66, "bonded": "Al to 4 Al and 1 Cu; C to 1 Al; Cl to 1 Al"}, "after": {"eV_against_the_top_on_the_structures_mesh": -0.08, "parting_Al1–C6_Å": 3.33, "bonded": "Al to 4 Al and 1 Cu; C to 1 Al; Cl to 1 Al"}}, "at_the_top": {"bonds_to_the_slab_Å": {"Al1–Cu(s)": [2.47], "Al1–Al(s)": [2.81, 2.81, 2.99, 3.03], "C6–Al(s)": [2.09], "Cl10–Al(s)": [2.56]}, "own_bonds_Å": {"Al1–C2": 1.99, "Al1–Cl10": 2.33}, "bader_charge_e": -0.67, "bader_charges_e": {"Al1": 1.7, "C2": -0.67, "C6": -0.75, "Cl10": -0.87}, "work_function_eV": {"the_layer_alone": 2.29, "with_it": 2.51}, "wavenumbers_cm-1": "95i 63 80 92 113 122 134 179 205 227 246 300 393 576 587 640 642 672 1145 1154 1380 1389 1393 1412 2911 2924 2977 2993 3010 3038", "to_the_nearest_spectators_Å": ["H3–H(l) 2.10", "H3–N(l) 2.78", "H8–N(l) 2.84"], "structure_Å": "Al1 0.00 0.00 1.30; C2 0.16 -1.14 2.93; H3 -0.11 -2.19 2.75; H4 1.21 -1.12 3.25; H5 -0.46 -0.74 3.75; C6 -2.24 1.25 2.02; H7 -2.01 0.36 2.62; H8 -3.34 1.28 1.95; H9 -1.89 2.14 2.57; Cl10 0.92 1.95 2.18; Cu(s) 0.09 0.23 -1.16; Al(s) -1.89 1.61 -0.01; Al(s) 1.58 2.04 -0.29; Al(s) -1.48 -1.63 -0.45; Al(s) 1.85 -1.63 -0.39; H(l) -1.85 -3.05 1.97; N(l) 0.76 -4.69 1.91; N(l) -6.15 1.63 1.75"}}, "notes": ["Some of the clean face's values are from a cell of another width."], "run_times": ["a search for a fragment's layers with the learned potential PET-MAD (230 atoms): 6,052 s on 16 vCPUs (AMD EPYC).", "anneals by molecular dynamics, and relaxations with a learned potential, and not DFT (170 atoms): 183 s on one shared H100.", "relaxations with a learned potential, and not DFT (170 atoms): 3 s on one shared H100.", "rev-vdW-DF2 relaxation of a slab in our DFT code, 5 runs (170 atoms): 210 to 340 s each on 16 vCPUs (AMD EPYC).", "rev-vdW-DF2 single point on a slab in our DFT code, with a search for lower electronic states, 4 runs (170 to 180 atoms): 59 to 586 s each on 16 vCPUs (AMD EPYC, Intel Xeon).", "a search for a fragment's poses with the learned potential PET-MAD (120 atoms): 1,114 s on 16 vCPUs (AMD EPYC).", "a search for a step's saddles with the learned potential PET-MAD, 2 runs (120 to 180 atoms): 826 to 2,312 s each on 16 vCPUs (AMD EPYC, Intel Xeon).", "a search for a fragment's poses among spectators with the learned potential PET-MAD (180 atoms): 1,867 s on 16 vCPUs (AMD EPYC).", "rev-vdW-DF2 search for a saddle and its ends in our DFT code, with the learned potential PET-MAD choosing the steps (180 atoms): 1,600 s on 16 vCPUs (AMD EPYC).", "r²SCAN+rVV10 single point on a slab in our DFT code, with a search for lower electronic states, 2 runs (170 to 180 atoms): 201 to 474 s each on 16 vCPUs (AMD EPYC, Intel Xeon).", "optB88-vdW single point on a slab in our DFT code, with a search for lower electronic states, 2 runs (170 to 180 atoms): 120 to 158 s each on 16 vCPUs (Intel Xeon).", "RPBE single point on a slab in our DFT code, with a search for lower electronic states, 2 runs (170 to 180 atoms): 59 to 101 s each on 16 vCPUs (AMD EPYC, Intel Xeon).", "rev-vdW-DF2 force constants of an adsorbate by finite differences in our DFT code, 2 runs (180 atoms): 657 to 1,278 s each on 16 vCPUs (AMD EPYC, Intel Xeon)."]}